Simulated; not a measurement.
{"formula": "C3H4Cl2CuN2S", "space_group": "P2_1/c", "property": "band gap", "method": {"name": "HSE06, without phonons or spin–orbit coupling", "program": "dft", "known_error": "In our tests on 44 magnetic insulators of 3d metals, HSE06 missed the measured gap, mostly an edge of absorption, by 0.7 eV on average, and was usually too wide."}, "notes": ["HSE06's band edges were sought on its k-mesh, at points where the ground state's bands lie at or near their edges, and where its own levels pointed to a narrower gap. So a place that symmetry doesn't fix is usually taken from those bands, and is only rough.", "Excitations within a partly filled d shell can absorb light far below this gap.", "Coordinates of k are in the reciprocal axes of the conventional cell.", "The remaining notes are on the crystal's structure and ground state.", "r²SCAN binds monovalent Cu in halides too weakly against divalent Cu and the metal, by 0.3 to 0.5 eV for each Cu atom in our tests against measurement. So it makes the real CuCl, CuBr and CuI unstable, and halides with less Cu too stable.", "r²SCAN+rVV10 can choose the wrong magnetic order, or give one to a crystal that really has none."], "structure": {"cell": {"a": 7.845, "b": 11.911, "c": 7.061, "beta": 100.09}, "sites": [["Cu", "4e", 0.2284, 0.2361, 0.1887], ["C", "4e", 0.203, 0.5521, 0.7496], ["C", "4e", 0.2382, 0.5065, 0.5667], ["C", "4e", 0.293, 0.0238, 0.7507], ["N", "4e", 0.2289, 0.1001, 0.0164], ["N", "4e", 0.256, 0.1163, 0.8329], ["H", "4e", 0.1215, 0.6266, 0.7219], ["H", "4e", 0.139, 0.0106, 0.325], ["H", "4e", 0.3233, 0.5791, 0.841], ["H", "4e", 0.3215, 0.023, 0.6067], ["S", "4e", 0.2923, 0.5921, 0.3906], ["Cl", "4e", 0.0188, 0.1914, 0.4568], ["Cl", "4e", 0.458, 0.1728, 0.4047]], "relaxed_in": "r²SCAN+rVV10", "starting_structure": "a measured one from the Crystallography Open Database"}, "values": {"band_gap_eV": 3.35, "gap_type": "indirect", "valence_top_at": "zone-boundary point k = (0, 0.5, 0)", "conduction_bottom_at": "zone-boundary point k = (0.5, 0, −0.5)", "least_direct_gap_eV": 3.4, "least_direct_gap_at": "near k = (0, 0.33, 0)", "sizes_of_the_largest_moments_within_atomic_spheres_μB": {"Cu": 0.69}}, "ground_state": {"method": "r²SCAN+rVV10", "program": "dft", "energy_above_hull_meV_per_atom": 258, "band_gap_eV": 1.48, "magnetic_order": "antiferromagnetic"}, "run_times": {"this_property": ["HSE06 single point with band energies (52 atoms, 12 k-points, bands at 8 k-points, spin-polarised): 1.9 min on 32 vCPUs (AMD EPYC)."]}}